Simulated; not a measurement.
{"formula": "Mn2NiIr9", "space_group": "P4/mmm", "property": "Bader charges", "method": {"name": "r²SCAN, with Bader's analysis of the density", "program": "our DFT code", "known_error": "In our tests on over 100 crystals, our DFT code's and VASP's mean charges of an element differed by 0.01 e in the median, and by about 0.3 e at most, in perchlorates, where our DFT code's match a calculation with all the electrons."}, "notes": ["Sites are numbered by element in the order of the structure's list, and are given only where an element's atoms differ by 0.05 e or more.", "A Bader charge is not an oxidation state: in a salt it's usually smaller, and in an alloy it also counts how the atoms share the space.", "Our own script averages the atoms' charges, and gives any maximum of the density on a bond between two like atoms of a non-metal or metalloid to those atoms.", "Electrons between the atoms, as in an electride, count as an atom's unless the density has a maximum there.", "The values leave out spin–orbit coupling.", "The remaining notes are on the crystal's structure and ground state.", "r²SCAN can give a metal moments that are too large, or that the real one lacks, and can choose the wrong order."], "values": {"mean_charges_e": {"Mn": 1.02, "Ni": 0.43, "Ir": -0.27}, "charges_of_unlike_sites_e": {"Ir1": -0.15, "Ir2": -0.33, "Ir3": -0.33, "Ir4": -0.25}, "mean_basin_volumes_Å3": {"Mn": 8.9, "Ni": 9.5, "Ir": 15.3}}, "structure": {"cell": {"a": 3.807, "c": 11.409}, "sites": [["Mn", "2g", 0, 0, 0.3301], ["Ni", "1a", 0, 0, 0], ["Ir", "1c", 0.5, 0.5, 0], ["Ir", "2e", 0, 0.5, 0.5], ["Ir", "2h", 0.5, 0.5, 0.3334], ["Ir", "4i", 0, 0.5, 0.1649]], "relaxed_in": "r²SCAN", "starting_structure": "a calculated one from the Alexandria database"}, "ground_state": {"method": "r²SCAN", "program": "our DFT code", "energy_above_hull_meV_per_atom": 47, "magnetic_order": "antiferromagnetic"}, "run_times": {"this_property": ["Our DFT code, r²SCAN single point with Bader charges (24 atoms, 324 k-points, spin-polarised): 63 s on 16 vCPUs (AMD EPYC)."]}}